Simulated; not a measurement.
{"formula": "YRu2Ge2", "space_group": "I4/mmm", "property": "electron–phonon coupling and superconductivity", "method": {"name": "Harmonic phonons and their coupling to the electrons by linear response in r²SCAN, without spin–orbit coupling, and then the isotropic Eliashberg equations, with an assumed μ* of 0.13, the conventional value (arXiv:cond-mat/9604124), which we take at the phonons' root mean square energy", "program": "dft", "known_error": "In our tests on 39 superconductors it gave 0.3 to 5.5 times the measured transition temperature, and typically 1.3 times, on 20 its λ was typically 1.5 times the value inferred from experiment, and a few metals that hardly superconduct, or don't, got transitions of up to 12 K."}, "notes": ["The mesh of phonons stands for a supercell 12 Å wide. The electrons' smearing of 0.4 eV, with which the phonons were calculated, can hide a weak charge-density wave. For the sums over the Fermi surface, the phonons and their coupling were interpolated onto a much denser mesh.", "A transition temperature of zero means that none was found down to 0.1 K."], "caution": "Some of these results are doubtful; see the notes after them.", "values": {"electron_phonon_coupling_lambda": 0.3, "lambda_by_the_element_that_moves": {"Y": 0.09, "Ru": 0.12, "Ge": 0.1}, "three_lowest_branches_share_of_lambda_percent": 40, "most_strongly_coupled_share_of_the_zone_that_gives_half_of_lambda_percent": 44, "superconducting_temperature_K": 0.0, "superconducting_temperature_at_other_mu_star_K": {"0.10": 0, "0.16": 0}, "superconducting_temperature_anisotropic_K": 0.0, "sommerfeld_coefficient_with_phonon_enhancement_mJ_per_K2_per_mol_of_formula_units": 6.1, "states_of_both_spins_at_fermi_level_per_eV_per_atom": 0.4, "plasma_energy_eV": 4.3, "root_mean_square_fermi_speed_1e6_m_per_s": 0.56, "coupling_weighted_logarithmic_mean_phonon_energy_meV": 16, "coupling_weighted_root_mean_square_phonon_energy_meV": 19, "lambda_times_mean_square_phonon_energy_meV2": 110, "phonon_energy_below_which_half_of_lambda_lies_meV": 14, "highest_phonon_energy_meV": 37}, "structure": {"cell": {"a": 4.242, "c": 9.803}, "sites": [["Y", "2a", 0, 0, 0], ["Ru", "4d", 0, 0.5, 0.25], ["Ge", "4e", 0, 0, 0.3687]], "relaxed_in": "r²SCAN", "starting_structure": "a measured one from the Crystallography Open Database"}, "ground_state": {"method": "r²SCAN", "program": "dft", "energy_above_hull_meV_per_atom": 0, "magnetic_order": "none"}, "notes_on_the_results": {"notes": ["The density of states is averaged over much less than 0.1 eV, and a mean over that range differs from it.", "With an eighth of the points on the mesh for the Fermi surface, λ comes out 4% higher. The full mesh's density of states is within 3% of the converged one. The phonons' own mesh wasn't refined. At q = (0.5, 0, 0.5) in the reciprocal axes of the cell that is given, where a distortion would double the primitive cell, the phonons are merely interpolated, so an instability there could be missed."]}, "run_times": {"this_property": ["r²SCAN single point, 2 runs (5 atoms): 6 s (128 k-points) and 12 s (972 k-points) on 4 vCPUs (AMD EPYC).", "r²SCAN relaxation (5 atoms, 512 k-points, 4 steps): 12 s on 4 vCPUs (AMD EPYC).", "r²SCAN DFPT electron–phonon coupling with its ground state, Boltzmann resistivity and Eliashberg equations (5 atoms, 432 k-points, 16-point q-mesh, 8,192-point fine k- and q-mesh): 37 min on 16 vCPUs (AMD EPYC).", "Together these used 9.8 vCPU-hours."]}}